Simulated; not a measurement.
{"formula": "AgSbSBr2", "space_group": "Cmcm", "property": "spin–orbit splittings at the band edges", "method": {"name": "r²SCAN with spin–orbit coupling", "program": "dft", "known_error": "In our tests on 11 semiconductors with no atom heavier than tellurium, r²SCAN's split-off energies were typically 5% under the measured ones (in Carrier and Wei, arXiv:cond-mat/0403409), while its gaps are usually too narrow, and its spin splittings have had only one test against measurement (Sakano et al., arXiv:1205.3005)."}, "notes": ["The bands, and so the gap, were made self-consistent with spin–orbit coupling, with no atom moved.", "The crystal has an inversion, which with time reversal keeps every level twofold, so no band's spins are split.", "Coordinates of k are in the reciprocal axes of the conventional cell.", "The remaining notes are on the crystal's structure and ground state.", "r²SCAN+rVV10 puts Cu's and Ag's filled d levels too high, so such a compound's gap is typically 1 to 2 eV too narrow, and can close."], "values": {"r²SCAN_gap_without_the_coupling_eV": 0.55, "r²SCAN_gap_with_the_coupling_eV": 0.51, "valence_top_at": "zone-boundary point k = (0, 1, 0)", "conduction_bottom_at": "zone-boundary point k = (0, 1, 0)", "valence_spin_splitting_meV": 0, "valence_spin_splitting_coefficient_α_eV_Å": 0, "conduction_spin_splitting_meV": 0, "conduction_spin_splitting_coefficient_α_eV_Å": 0}, "structure": {"cell": {"a": 3.921, "b": 14.362, "c": 9.064}, "sites": [["Ag", "4a", 0, 0, 0], ["Sb", "4c", 0, 0.3072, 0.25], ["S", "4c", 0, 0.9232, 0.25], ["Br", "8f", 0, 0.35, 0.5586]], "relaxed_in": "r²SCAN+rVV10", "starting_structure": "a calculated one, made by putting other elements into a structure from the Materials Project or the Crystallography Open Database and relaxing it with the learned potential PET-OMat"}, "ground_state": {"method": "r²SCAN+rVV10", "program": "dft", "energy_above_hull_meV_per_atom": 28, "magnetic_order": "none"}, "notes_on_the_results": {"notes": ["Without the coupling, neither edge is a threefold level that lies clear of the other bands, so no split-off energy is given."]}, "run_times": {"this_property": ["r²SCAN single point, 2 runs (10 atoms): 12 s (40 k-points) and 20 s (160 k-points) on 4 vCPUs (Intel Xeon).", "r²SCAN single point with band energies (10 atoms, 120 k-points, bands at 118 k-points): 11 s on 16 vCPUs (Intel Xeon).", "r²SCAN single point with band energies, 2 runs (10 atoms, 120 k-points): 13 s (bands at 20 k-points) and 16 s (bands at 11 k-points) on 4 vCPUs (Intel Xeon).", "r²SCAN+SOC single point with band energies (10 atoms, 81 k-points, with a search for the band edges over many further k-points): 6 s on 16 vCPUs (AMD EPYC).", "Together these used 8.6 vCPU-minutes."]}}